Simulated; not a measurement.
{"formula": "NiCu3", "space_group": "R-3m", "property": "Bader charges", "method": {"name": "r²SCAN, with Bader's analysis of the density", "program": "our DFT code", "known_error": "In our tests on over 100 crystals, our DFT code's and VASP's mean charges of an element differed by 0.01 e in the median, and by about 0.3 e at most, in perchlorates, where our DFT code's match a calculation with all the electrons."}, "notes": ["A Bader charge is not an oxidation state: in a salt it's usually smaller, and in an alloy it also counts how the atoms share the space.", "Our own script averages the atoms' charges, and gives any maximum of the density on a bond between two like atoms of a non-metal or metalloid to those atoms.", "Electrons between the atoms, as in an electride, count as an atom's unless the density has a maximum there."], "caution": "The crystal's structure or ground state is in some doubt; see the notes after the results.", "structure": {"cell": {"a": 2.503, "c": 24.64}, "sites": [["Ni", "3a", 0, 0, 0], ["Cu", "3b", 0, 0, 0.5], ["Cu", "6c", 0, 0, 0.251]], "relaxed_in": "r²SCAN", "starting_structure": "a calculated one from the Alexandria database"}, "values": {"mean_charges_e": {"Ni": -0.05, "Cu": 0.02}, "mean_basin_volumes_Å3": {"Ni": 11.2, "Cu": 11.1}}, "ground_state": {"method": "r²SCAN", "program": "our DFT code", "energy_above_hull_meV_per_atom": 16, "magnetic_order": "ferromagnetic", "kind_of_order_is_decided_in_this_method": false}, "notes_on_the_results": {"notes": ["The remaining notes are on the crystal's structure and ground state.", "The magnetic order is undecided, since the lowest states are too close to rank with confidence. DFT often gives a metal weak moments that the real one lacks, so this one's may not be real."]}, "run_times": {"this_property": ["Our DFT code, r²SCAN single point with Bader charges (4 atoms, 5,400 k-points, spin-polarised): 33 s on 16 vCPUs (Intel Xeon)."]}}